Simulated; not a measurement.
{"formula": "NaCuMnCl6", "space_group": "P312", "property": "relaxed structure and formation energy", "method": {"name": "r²SCAN+U (U = 1.7 eV on Mn)", "program": "dft", "known_error": "On oxides and halides with a U in our tests, it missed measured formation enthalpies by 0.03 eV per atom and volumes by 1% on average. Its competing phases and elements may have used any of our builds. Put on one zero, their energies agreed within 0.13 meV per atom in nine of ten, but about one magnetic run in fifty ended in another state."}, "notes": ["A learned potential took the relaxation's first steps, and DFT finished it. No distortion of lower symmetry was looked for, except any that an order of spins or orbitals brings, so the crystal may be unstable against one.", "The hull is built from a list of measured and predicted phases of these elements, in the same method. Most of those were relaxed by a learned potential and then loosely by DFT, which in a few left the potential's cell as it was.", "The energies of the metals with a U, and of O₂, F₂ and Cl₂, each have a shift that is fitted to measured formation enthalpies.", "The formation energy is relative to bcc Na, fcc Cu, Mn's fitted energy and Cl₂'s fitted energy.", "Our list of phases has no other structure of this formula, so none was compared.", "r²SCAN binds monovalent Cu in halides too weakly against divalent Cu and the metal, by 0.3 to 0.5 eV for each Cu atom in our tests against measurement. So it makes the real CuCl, CuBr and CuI unstable, and halides with less Cu too stable.", "r²SCAN+U can choose the wrong magnetic order, or give one to a crystal that really has none."], "caution": "Some of these results are doubtful; see the notes after them.", "structure": {"cell": {"a": 6.277, "c": 6.107}, "sites": [["Na", "1a", 0, 0, 0], ["Cu", "1d", "1/3", "2/3", 0.5], ["Mn", "1f", "2/3", "1/3", 0.5], ["Cl", "6l", 0.3575, -0.0136, 0.7242]], "relaxed_in": "r²SCAN+U (U = 1.7 eV on Mn)", "before_relaxation": {"source": "a calculated one from the Alexandria database", "space_group": "P312", "cell": {"a": 6.288, "c": 6.155}, "sites": [["Na", "1a", 0, 0, 0], ["Cu", "1d", "1/3", "2/3", 0.5], ["Mn", "1f", "2/3", "1/3", 0.5], ["Cl", "6l", 0.3762, 0.0154, 0.7189]]}}, "values": {"formation_energy_eV_per_atom": -1.228, "energy_above_hull_meV_per_atom": 38, "band_gap_eV": 0.0, "states_at_fermi_level_per_eV_per_atom": 0.3, "unenhanced_sommerfeld_coefficient_mJ_per_K2_per_mol_of_atoms": 0.71, "density_g_per_cm3": 2.82, "volume_Å3_per_atom": 23.15, "magnetic_order": "ferrimagnetic", "kind_of_order_is_decided_in_this_method": false, "net_moment_μB_per_formula_unit": 3.0, "dimensions_of_bonding": 3, "is_polar": false, "nearest_neighbours_Å": {"Cu–Cl": 2.37, "Mn–Cl": 2.48, "Na–Cl": 2.84}, "neighbours": {"Na": "6 Cl at 2.84 Å [NaCl₆ octahedron]", "Cu": "6 Cl at 2.37 Å [CuCl₆ octahedron, angles 86 to 95°]", "Mn": "6 Cl at 2.48 Å [MnCl₆ octahedron, angles 81 to 95°]", "Cl": "1 Cu at 2.37 Å, 1 Mn at 2.48 Å (Cu–Cl–Mn 97°) and 1 Na at 2.84 Å"}, "shortest_distances_of_other_pairs_Å": {"Cu–Mn": 3.62}, "lowest_mixture_of_other_formulas": [{"formula": "CuCl2", "space_group": "C2/m", "share_of_atoms": 0.333, "formation_energy_eV_per_atom": -0.739, "structure_is_from": "the Materials Project"}, {"formula": "MnCl3", "space_group": "P-1", "share_of_atoms": 0.333, "formation_energy_eV_per_atom": -1.249, "structure_is_by_analogy": true}, {"formula": "Na6MnCl8", "space_group": "Fm-3m", "share_of_atoms": 0.208, "formation_energy_eV_per_atom": -2.003, "structure_is_from": "the Materials Project"}, {"formula": "Na2MnCl6", "space_group": "P2_1/c", "share_of_atoms": 0.125, "formation_energy_eV_per_atom": -1.488, "structure_is_from": "Alexandria"}], "energy_above_that_mixture_meV_per_atom": 38}, "notes_on_the_results": {"notes": ["The states at the Fermi level are averaged over about 0.1 eV. Its bands overlap so little that this average may be what gives it most of them, so they and the Sommerfeld coefficient are only rough.", "Through its 6 Cl, Na shares corners with 6 Cu and 6 Mn. Through its 6 Cl, Cu shares edges with 3 Mn, and corners with 6 Na. Through its 6 Cl, Mn shares edges with 3 Cu, and corners with 6 Na.", "The magnetic order is undecided, since the lowest states are too close to rank with confidence.", "The gap depends on the order: in r²SCAN+U and on the same k-points, another state, with opposed spins and no net moment, has a gap of 0.23 eV.", "Occupations of the d shells' natural orbitals, out of 1 for each spin, with U = 1.7 eV on Mn: Mn, majority 1.00 × 3, 0.95 × 2 and minority 0.12 × 2, 0.03 × 3.", "The electrons with a U may settle in several states, and this is the lowest that a search found in this cell.", "Any gap is under 0.05 eV, as the valence and conduction bands touch or nearly do.", "The crystal comes out as a metal with its U, which suits insulators: a U favours moments, and an order of charges or orbitals that would open a gap can be missed."]}, "run_times": {"relaxation_and_ground_state": ["The learned potential PET-OMat, first guess at the structure, which DFT may not use (9 atoms): 6 s on 4 vCPUs (AMD EPYC).", "r²SCAN+U single point (9 atoms, 4×4×4 k-mesh, spin-polarised): 67 s on 4 vCPUs (Intel Xeon).", "r²SCAN+U search for the lowest filling of the orbitals, 2 runs (9 atoms, 3×3×3 k-mesh, spin-polarised, light settings): 21 s to 9.3 min each on 4 vCPUs (Intel Xeon).", "r²SCAN+U single point, 19 runs (spin-polarised): from 11 s (9 atoms, 3×3×3 k-mesh, light settings) to 63 s (18 atoms, 75 k-points, light settings) on 4 vCPUs (Intel Xeon), summing to 10 min.", "r²SCAN+U single point, 8 runs (spin-polarised): from 26 s (9 atoms, 8×8×8 k-mesh) to 2.8 min (36 atoms, 128 k-points) on 16 vCPUs (Intel Xeon), summing to 7.5 min.", "r²SCAN+U relaxation, 2 runs (spin-polarised): 32 s (9 atoms, 6×6×6 k-mesh, 8 steps) and 80 s (36 atoms, 24 k-points, 5 steps) on 16 vCPUs (Intel Xeon).", "r²SCAN+U single point with band energies, 3 runs (9 atoms, 8×8×8 k-mesh, spin-polarised): from 11 s (bands at 6 k-points) to 25 s (bands at 20 k-points) on 16 vCPUs, summing to 58 s.", "Together these used 4.2 vCPU-hours."]}}